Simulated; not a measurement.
{"material": "amorphous Ge₂₂Te₅₆S₁₁Se₁₁", "family": "selector and phase-change alloys", "design": {"base": "Te", "second": "Ge", "second_percent": 22, "third": "Se", "third_percent": 11, "fourth": "S", "fourth_percent": 11}, "nominal_atomic_percent": {"Ge": 22.0, "S": 11.0, "Se": 11.0, "Te": 56.0}, "method": "One cell of this glass, which learned potentials quenched from the melt and DFT then relaxed. One cell's values scatter about the glass's. The melts were cooled under a load, which was chosen to bring six trial glasses near their measured densities. So fast a quench leaves more disorder than a real glass has, and the composition may really crystallise or unmix. VASP then calculated the cells in r²SCAN+rVV10 at one k-point, without spin. A cell counts as relaxed if no force is over 0.15 eV/Å. A learned potential proposes how the ions follow a strain or a field, and directions in which it slides are pinned. That can leave one cell's modulus a fifth too high. The moduli are Voigt's averages, an upper bound. Neighbours are counted within 0.4 Å of the sum of their covalent radii but not across four-membered rings, and their means are over the atoms. The mean bond length averages each kind of bond's median. The formation energy is from the elements' crystals and molecules, whose runs had their own cutoff and k-meshes, with no correction. The electrons' responses are plain r²SCAN's. The spectrum is of independent electrons on a finer mesh, with the empty bands raised by HSE06's shift. Tauc's line is fitted where α is 100,000 to 400,000 per cm. The index is at 1550 nm, from that spectrum alone. The index leaves out the defects' absorption, below the Tauc gap or under 0.25 eV in r²SCAN. A nearly gapless cell's index can be a fifth from the others'.", "check_against_measurements": {"summary": "Against measurements on chalcogenide films and glasses, this method's mean error, and its root-mean-square error in a change, were: density 3% low and 4% (32 cases, and 1 with no value); Young's modulus 14% low and 20% (32 cases); index 7% high and 11% (18 cases); dielectric constant κ 4% high and 24% (8 cases, and 2 with no value); Tauc gap 22% low and 29% (27 cases). Over amorphous materials of all sorts, they were 1% high and 2% for 50 bond lengths, and 1% high and 13% for 53 coordination numbers. Between like materials the Tauc gap did no better than predicting no change. There were too few cases to judge dielectric constant κ. No formation energy or thermal conductivity was compared.", "properties": {"density": {"bar": "met", "least_change_taken_as_resolved": "10%"}, "Young's modulus": {"bar": "missed, with an error in a change of 20%, against a bar of 13% and 44% for predicting no change", "least_change_taken_as_resolved": "22%"}, "refractive index": {"bar": "missed, with an error in a change of 11%, against a bar of 3.5% and 22% for predicting no change", "least_change_taken_as_resolved": "13%"}, "mean bond length": {"bar": "missed, with an error in a change of 2.7% among films, against a bar of 2% and 22% for predicting no change", "least_change_taken_as_resolved": "4%"}, "mean coordination number": {"bar": "missed, with an error in a change of 13% (15% among films), against a bar of 10% and 69% for predicting no change", "least_change_taken_as_resolved": "17%"}}, "failed": {"Tauc gap, between like materials": "an error in a change of 29%, against a bar of 9% and 24% for predicting no change"}}, "atoms_in_the_cell": {"Ge": 22, "S": 11, "Se": 11, "Te": 56}, "density_g_per_cm3": 4.977, "youngs_modulus_gpa": 19.253, "mean_coordination": 2.5, "mean_bond_length_angstrom": 2.572, "formation_energy_ev_per_atom": -0.031, "refractive_index": 3.688, "tauc_gap_ev": 0.799, "bulk_modulus_gpa": 14.423, "shear_modulus_gpa": 7.535, "hse06_gap_between_levels_at_gamma_ev": 1.024, "failures": ["It gave no response to a field. The electrons didn't reach self-consistency."], "structure_from_the_learned_potential": {"cubic_cell_side_angstrom": 14.784, "positions_angstrom": {"Ge": [[4.525, 6.532, 5.61], [1.601, 1.964, 13.262], [12.035, 10.367, 13.754], [8.115, 13.146, 3.23], [13.614, 13.145, 0.527], [3.19, 12.063, 8.102], [1.466, 11.003, 10.261], [14.324, 4.826, 0.255], [6.529, 4.412, 0.745], [12.008, 4.038, 14.342], [14.579, 12.332, 4.147], [5.514, 3.604, 3.834], [8.584, 2.369, 9.709], [6.301, 0.93, 1.326], [5.856, 7.117, 13.446], [11.741, 7.38, 0.574], [12.381, 10.67, 10.276], [9.197, 4.14, 8.043], [6.948, 4.525, 7.065], [0.699, 0.194, 6.604], [0.044, 1.478, 10.127], [6.652, 5.295, 10.566]], "S": [[0.335, 0.519, 12.117], [10.918, 9.45, 0.669], [7.28, 4.534, 2.844], [5.52, 4.445, 8.817], [7.101, 2.428, 14.647], [7.926, 0.581, 2.853], [3.854, 5.065, 4.031], [2.772, 12.808, 10.19], [11.98, 12.605, 13.866], [7.597, 5.985, 14.35], [6.742, 6.457, 5.979]], "Se": [[13.211, 11.669, 2.324], [4.742, 5.741, 11.826], [14.241, 11.751, 11.444], [4.475, 1.808, 2.611], [4.125, 8.66, 4.638], [14.207, 14.651, 4.619], [10.736, 9.926, 11.842], [8.094, 3.705, 11.61], [1.302, 10.583, 7.928], [6.111, 2.626, 5.887], [4.2, 14.296, 12.674]], "Te": [[14.488, 9.503, 13.41], [13.33, 6.22, 4.354], [10.361, 8.456, 6.486], [14.609, 7.172, 10.642], [0.758, 7.025, 6.491], [11.092, 9.982, 4.289], [8.136, 8.73, 3.332], [4.002, 7.44, 0.452], [11.553, 1.325, 7.069], [11.056, 3.929, 6.286], [3.098, 6.089, 7.723], [10.445, 0.796, 0.301], [1.053, 2.766, 6.772], [8.666, 12.087, 0.918], [11.24, 6.202, 13.149], [4.266, 10.553, 13.154], [2.595, 8.998, 11.49], [10.096, 12.975, 4.907], [6.942, 9.937, 1.247], [10.463, 3.531, 1.598], [7.925, 7.502, 10.012], [13.498, 10.611, 5.749], [4.058, 2.013, 12.374], [0.954, 4.482, 12.884], [12.816, 3.177, 10.14], [13.126, 0.829, 1.139], [6.387, 1.178, 8.963], [5.894, 13.608, 14.578], [14.198, 14.123, 8.709], [6.611, 9.351, 12.244], [10.205, 0.361, 10.333], [11.528, 2.104, 12.595], [10.798, 6.238, 2.722], [1.322, 12.966, 14.475], [1.136, 3.935, 2.166], [10.263, 6.199, 9.186], [3.955, 4.682, 0.437], [5.298, 10.596, 8.226], [13.809, 3.569, 3.94], [6.903, 10.183, 5.535], [9.175, 0.741, 5.788], [1.647, 0.707, 0.826], [2.117, 10.257, 1.77], [2.318, 2.362, 9.231], [1.96, 7.959, 3.373], [9.196, 10.329, 8.426], [3.171, 14.057, 6.415], [13.113, 8.673, 8.853], [8.488, 13.958, 12.081], [6.979, 12.178, 10.253], [5.851, 12.311, 4.206], [14.39, 7.526, 0.792], [14.315, 5.356, 8.549], [2.393, 12.063, 3.822], [7.697, 13.808, 7.928], [11.15, 12.239, 8.595]]}}, "structure_relaxed_by_dft": {"cubic_cell_side_angstrom": 14.925, "positions_angstrom": {"Ge": [[4.697, 6.567, 5.608], [1.623, 2.06, 13.355], [12.128, 10.492, 13.895], [8.078, 13.235, 3.266], [13.726, 13.309, 0.491], [3.187, 12.212, 8.257], [1.445, 11.092, 10.401], [14.41, 4.917, 0.28], [6.577, 4.41, 0.76], [12.169, 4.018, 14.392], [14.712, 12.473, 4.152], [5.588, 3.606, 3.893], [8.685, 2.392, 9.855], [6.297, 0.952, 1.356], [5.953, 7.138, 13.597], [11.803, 7.474, 0.548], [12.502, 10.786, 10.375], [9.35, 4.105, 8.13], [7.088, 4.486, 7.137], [0.725, 0.205, 6.671], [0.071, 1.59, 10.2], [6.825, 5.406, 10.656]], "S": [[0.386, 0.61, 12.185], [10.958, 9.548, 0.633], [7.38, 4.453, 2.861], [5.679, 4.538, 8.919], [7.101, 2.405, 14.781], [7.898, 0.538, 2.897], [3.929, 5.089, 4.087], [2.774, 12.886, 10.387], [12.044, 12.745, 14.012], [7.689, 5.967, 14.501], [6.911, 6.405, 5.995]], "Se": [[13.379, 11.804, 2.284], [4.879, 5.834, 11.897], [14.352, 11.841, 11.567], [4.483, 1.864, 2.637], [4.294, 8.696, 4.607], [14.418, 14.833, 4.64], [10.867, 10.022, 11.951], [8.255, 3.818, 11.731], [1.266, 10.765, 8.044], [6.126, 2.625, 5.974], [4.27, 14.557, 12.748]], "Te": [[14.568, 9.567, 13.627], [13.19, 6.258, 4.296], [10.464, 8.64, 6.464], [14.706, 7.277, 10.698], [0.933, 7.089, 6.567], [11.161, 10.145, 4.229], [8.263, 8.797, 3.394], [4.097, 7.489, 0.467], [11.608, 1.138, 7.14], [11.335, 3.788, 6.495], [3.324, 6.3, 7.786], [10.568, 0.745, 0.283], [1.09, 2.788, 6.814], [8.638, 12.119, 0.975], [11.36, 6.252, 13.27], [4.374, 10.548, 13.269], [2.582, 9.083, 11.645], [10.105, 13.128, 4.909], [6.942, 9.979, 1.326], [10.566, 3.407, 1.486], [8.067, 7.633, 10.058], [13.579, 10.726, 5.711], [4.092, 2.104, 12.469], [1.034, 4.615, 13.115], [12.999, 3.28, 10.317], [13.269, 0.861, 1.122], [6.472, 1.221, 9.096], [5.787, 13.79, 14.791], [14.38, 14.338, 8.818], [6.736, 9.372, 12.399], [10.212, 0.305, 10.568], [11.684, 2.013, 12.589], [10.841, 6.283, 2.698], [1.278, 13.15, 14.58], [1.053, 4.016, 2.201], [10.348, 6.26, 9.171], [4.013, 4.726, 0.455], [5.274, 10.698, 8.376], [13.837, 3.623, 3.948], [6.92, 10.121, 5.587], [9.187, 0.775, 5.822], [1.667, 0.728, 0.758], [2.176, 10.292, 1.879], [2.355, 2.412, 9.266], [2.03, 7.993, 3.407], [9.294, 10.483, 8.363], [3.209, 14.214, 6.586], [13.274, 8.811, 8.898], [8.43, 14.167, 12.322], [6.915, 12.292, 10.275], [5.869, 12.334, 4.351], [14.439, 7.664, 0.906], [14.562, 5.513, 8.531], [2.389, 12.157, 3.881], [7.814, 13.975, 8.088], [11.25, 12.368, 8.716]]}}, "run_times": ["melt and quench on a learned NEP in LAMMPS, and an anneal on PET-MAD-S 1.6, 6 runs (100 atoms): 835 to 1,040 s each on 4 vCPUs (AMD EPYC).", "r²SCAN+rVV10 relaxation in VASP, 6 runs (100 atoms): 784 to 1,508 s each on 16 vCPUs (AMD EPYC, Intel Xeon).", "r²SCAN response to a field in VASP, with no result, 3 runs: 185 to 9,989 s each on 16 vCPUs (AMD EPYC).", "r²SCAN+rVV10 elastic constants in VASP, 6 runs (100 atoms): 892 to 2,512 s each on 16 vCPUs (AMD EPYC, Intel Xeon).", "HSE06 levels in VASP, 4 runs (100 atoms): 152 to 476 s each on 16 vCPUs (AMD EPYC, Intel Xeon).", "r²SCAN optical spectrum in VASP, 4 runs (100 atoms): 613 to 1,160 s each on 16 vCPUs (AMD EPYC, Intel Xeon).", "r²SCAN response to a field in VASP (100 atoms): 3,542 s on 16 vCPUs (Intel Xeon)."]}